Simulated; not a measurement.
{"formula": "Ca3PbPo4", "space_group": "Pmmm", "property": "Bader charges", "method": {"name": "r²SCAN+rVV10, with Bader's analysis of the density", "program": "our DFT code", "known_error": "In our tests on over 100 crystals, our DFT code's and VASP's mean charges of an element differed by 0.01 e in the median, and by about 0.3 e at most, in perchlorates, where our DFT code's match a calculation with all the electrons."}, "notes": ["Sites are numbered by element in the order of the structure's list, and are given only where an element's atoms differ by 0.05 e or more.", "A Bader charge is not an oxidation state: in a salt it's usually smaller, and in an alloy it also counts how the atoms share the space.", "Our own script averages the atoms' charges, and gives any maximum of the density on a bond between two like atoms of a non-metal or metalloid to those atoms.", "The values leave out spin–orbit coupling.", "The remaining notes are on the crystal's structure and ground state.", "Nearly all the compounds of Po from which the hull is built are copies of like elements' compounds, so a missing competing phase is likelier than usual.", "The ground state's two gaps alone don't show whether spin–orbit coupling has inverted the bands.", "Without spin–orbit coupling, the gap in r²SCAN+rVV10 of a compound of Pb, Bi or Po can be far wider than the real one, as it is in PbTe and Bi₂Te₃.", "With spin–orbit coupling a gap in r²SCAN+rVV10 is usually too narrow, unless the bands are inverted, so it needn't be nearer the real one than the gap without."], "values": {"mean_charges_e": {"Ca": 1.45, "Pb": 0.69, "Po": -1.26}, "charges_of_unlike_sites_e": {"Po1": -1.46, "Po2": -1.18, "Po3": -1.2}, "mean_basin_volumes_Å3": {"Ca": 15.5, "Pb": 28.2, "Po": 51.3}}, "structure": {"cell": {"a": 4.622, "b": 6.535, "c": 9.269}, "sites": [["Ca", "1a", 0, 0, 0], ["Ca", "2t", 0.5, 0.5, 0.249], ["Pb", "1c", 0, 0, 0.5], ["Po", "1e", 0, 0.5, 0], ["Po", "1g", 0, 0.5, 0.5], ["Po", "2s", 0.5, 0, 0.2454]], "relaxed_in": "r²SCAN+rVV10", "starting_structure": "a guess, made by putting other elements into a structure that a learned potential had relaxed, and scaling its cell"}, "ground_state": {"method": "r²SCAN+rVV10", "program": "our DFT code", "energy_above_hull_meV_per_atom": 14, "magnetic_order": "none"}, "run_times": {"this_property": ["Our DFT code, r²SCAN+rVV10 single point with Bader charges (8 atoms, 140 k-points): 51 s on 4 vCPUs (Intel Xeon)."]}}